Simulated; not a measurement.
{"formula": "Ta3N5", "space_group": "Cmcm", "property": "a dopant's or impurity's charge states, levels and formation energy", "of": {"defect": "interstitial Ag"}, "series": ["Guests between the atoms in Ta3N5 (Cmcm)", "Ag between the atoms in different crystals"], "results": {"r²SCAN": {"method": {"name": "r²SCAN supercell at one k-point, searched from several starting structures in PBEsol, corrected for its size, and set against HSE06's band edges, with the energies of the states that are stable or nearly so from a larger supercell of 160 atoms", "program": "VASP 6.6.1 for the supercells and the alignment of the band edges, and our DFT code for the host's permittivities, gap in HSE06 and competing phases, with our own scripts for the search, the relaxations and the size correction", "known_error": "As it's run here, against 10 measured levels of interstitials (all in Si or Ge), this method was 0.08 eV off on average, or 7% of the gap (18% at worst), where guessing mid-gap is 27% off. Any that it didn't find in the gap (2) count as at its edge. That passed our mark. As it's run here, against 33 measured levels of 4d and 5d metals on a site (21 in Si or Ge), this method was 0.18 eV off on average, or 14% of the gap (35% at worst), and mostly too high, where guessing mid-gap is 26% off. Any that it didn't find in the gap (5) count as at its edge. That passed our mark. The tests of the method as it's run here weren't blind: the calculation, and our rules for which values count, were refined after results on those cases had been seen, though nothing was fitted to them. Formation energies were checked only for 8 interstitial 3d metals in Si, and were 0.43 eV (16%) from measured ones on average, and mostly too low.", "formation_energies": "They are VASP's, all lowered by 0.05 eV, which is our DFT code's difference from it on single points at a charge of +1, each with its own elements. That is because VASP's PAW files here are lighter."}, "values": {"host_band_gap_in_HSE06_eV": 2.27, "stable_charges": [3, 1, 0], "further_charges_may_be_stable": true, "transition_levels": [{"charges": "+3/+1", "above_valence_band_eV": 0.17, "below_conduction_band_eV": 2.1}, {"charges": "+1/0", "above_valence_band_eV": null, "below_conduction_band_eV": null}], "formation_energy_with_fermi_level_at_valence_band_top_eV": {"+3": -0.49, "+2": -0.16, "+1": -0.16, "0": null}, "formation_energy_with_fermi_level_in_mid_gap_eV": 0.98, "growth_for_these_energies": {"favours_the_defect": "most", "chemical_potentials_from_elements_at_0_K_eV": {"Ag": 0.0}, "in_equilibrium_with": ["elemental Ag"]}, "capture_of_a_carrier": {"charge_before": 3, "captures": "electron", "zero_phonon_line_eV": 1.94, "relaxation_energy_eV": 0.42, "mean_phonon_energy_meV": 51, "huang_rhys_factor": 8.2, "classical_barrier_to_nonradiative_capture_eV": 1.4, "emission_peak_if_radiative_eV": 1.52, "emission_width_at_300_K_eV": 0.39}}, "bader_charges": {"method": "Bader's partition of r²SCAN's density in our DFT code, on VASP's structures and spins, in units of e. They are usually much smaller than formal charges.", "by_the_cell's_charge": {"+3": {"guest": 0.73, "nearest_neighbours": [{"element": "N", "count": 4, "mean_charge": -1.47, "in_the_perfect_crystal": -1.61}]}, "+1": {"guest": 0.52, "nearest_neighbours": [{"element": "Ta", "count": 2, "mean_charge": 2.71, "in_the_perfect_crystal": 2.73}, {"element": "N", "count": 7, "mean_charge": -1.6, "in_the_perfect_crystal": -1.61}]}}}, "second_code": {"method": "Our DFT code repeated the stable states in r²SCAN as single points on VASP's structures and spins, with its own PAW files and its own energies of the elements. It then searched each for a lower electronic state, with the spin free and the atoms held. The structures, the band edges, any change in a larger supercell and any hydrogen-like estimate are taken from the first calculation, so those aren't checked.", "levels_above_valence_band": {"(+3/+1)": {"VASP_eV": 0.17, "dft_eV": 0.18, "difference_as_percent_of_the_gap": 0.4}}, "formation_energy_from_the_elements_in_mid_gap": {"VASP_eV": 1.03, "dft_eV": 0.98, "difference_as_percent": -5.2}, "search_by_charge": {"+3": "It found no state more than 0.05 eV lower.", "+1": "It found no state more than 0.05 eV lower."}}, "g0w0": {"method": "Our DFT code ran G₀W₀ from r²SCAN, without spin–orbit coupling, on the host's own cell, with a k-mesh of 4×4×2, and on the defect's closed shells, with the supercell's 80 sites and one k-point. A closed shell's quasiparticle gives the level with the atoms held, and our own code corrects that for the cell's size, taking its charge as a point. VASP's energy of the relaxation that follows is added where an electron leaves, and subtracted where one arrives. A level that takes several electrons at once is the mean of its steps. These levels weren't converged in the cell's size or checked against measurements, and a d or f level can depend strongly on the functional from which G₀W₀ starts.", "host's_gap_eV": 2.08, "levels": {"(+3/+1)": {"r²SCAN's_level_as_percent_of_HSE06's_gap": 7, "no_value_in_G₀W₀": "Some of the charge went to a band."}}}}, "HSE06": {"method": {"name": "HSE06 supercell at one k-point, with the atoms relaxed from where r²SCAN left them after a search in PBEsol, and corrected for its size, with r²SCAN's changes of energy in a larger supercell of 160 atoms", "program": "Our DFT code, after the semilocal runs in VASP 6.6.1, with our own scripts for the search, the relaxations and the size correction", "known_error": "As it's run here, against 9 measured levels of interstitials (all in Si or Ge), this method was 0.13 eV off on average, or 12% of the gap (28% at worst), where guessing mid-gap is 26% off. Any that it didn't find in the gap (2) count as at its edge. That missed our pass mark, since it lacked over a fifth of the levels. It gave no value for 1 more. As it's run here, against 33 measured levels of 4d and 5d metals on a site (21 in Si or Ge), this method was 0.12 eV off on average, or 10% of the gap (32% at worst), and mostly too high, where guessing mid-gap is 26% off. Any that it didn't find in the gap (6) count as at its edge. That passed our mark. The tests of the method as it's run here weren't blind: the calculation, and our rules for which values count, were refined after results on those cases had been seen, though nothing was fitted to them."}, "values": {"host_band_gap_eV": 2.27, "stable_charges": [3, 1, 0], "further_charges_may_be_stable": true, "transition_levels": [{"charges": "+3/+1", "above_valence_band_eV": 0.05, "below_conduction_band_eV": 2.22}, {"charges": "+1/0", "above_valence_band_eV": null, "below_conduction_band_eV": null}]}}, "DD-RSH-CAM": {"method": {"name": "DD-RSH-CAM supercell at one k-point, with the atoms relaxed from where r²SCAN left them after a search in PBEsol, and corrected for its size, with r²SCAN's changes of energy in a larger supercell of 160 atoms", "program": "Our DFT code, after the semilocal runs in VASP 6.6.1, with our own scripts for the search, the relaxations and the size correction", "known_error": "As it's run here, against 9 measured levels of interstitials (all in Si or Ge), this method was 0.23 eV off on average, or 20% of the gap (54% at worst), and mostly too high, where guessing mid-gap is 26% off. Any that it didn't find in the gap (2) count as at its edge. That missed our pass mark, since it lacked over a fifth of the levels. It gave no value for 1 more. As it's run here, against 31 measured levels of 4d and 5d metals on a site (21 in Si or Ge), this method was 0.17 eV off on average, or 13% of the gap (32% at worst), and mostly too high, where guessing mid-gap is 25% off. Any that it didn't find in the gap (6) count as at its edge. That passed our mark. It gave no value for 2 more. The tests of the method as it's run here weren't blind: the calculation, and our rules for which values count, were refined after results on those cases had been seen, though nothing was fitted to them."}, "values": {"host_band_gap_eV": 2.31, "stable_charges": [3, 1, 0], "further_charges_may_be_stable": true, "transition_levels": [{"charges": "+3/+1", "above_valence_band_eV": 0.03, "below_conduction_band_eV": 2.28}, {"charges": "+1/0", "above_valence_band_eV": null, "below_conduction_band_eV": null}]}}}, "agreement": "The functionals r²SCAN, HSE06 and DD-RSH-CAM agree that this defect can turn positive (a donor level), and that it is stable at a charge of +3, +1 and 0. A level counts here however deep it is, and needn't dope the crystal. Further charges may be stable in each. The one level that can be compared is (+3/+1): r²SCAN, HSE06 and DD-RSH-CAM put it 7%, 2% and 1% of the way up their gaps, and differ by 6% of the gap. Levels that aren't settled in r²SCAN, HSE06 and DD-RSH-CAM are left out of this comparison, and may differ more. These results aren't independent: the hybrids start from r²SCAN's structures and spins, or from each other's, and try no other charge, and r²SCAN takes HSE06's band edges.", "formation_energy_from_the_elements_in_mid_gap": {"about": "The guest comes from its element at 0 K, and any atom that it replaces returns to its own, so no compound limits their chemical potentials. The Fermi level is in the middle of HSE06's gap, and each method has its own lowest charge there. The elements have r²SCAN's structures and magnetic orders in each method, but for weak moments and moves worth under 0.05 eV, and any change that r²SCAN found in a larger supercell is added in each. Unless it's noted otherwise, the r²SCAN and rev-vdW-DF2 values are VASP's, shifted by our DFT code's difference from it on single points in r²SCAN. The HSE06 value comes from the same code and supercells as its levels, with no dispersion forces. The rev-vdW-DF2 value comes from single points in VASP on r²SCAN's structures and spins, at each charge within 0.5 eV of the lowest in r²SCAN. HSE06's and rev-vdW-DF2's formation energies haven't been checked against measurements.", "r²SCAN": {"program": "VASP, shifted towards our DFT code", "charge": 1, "energy_eV": 0.98}, "HSE06": {"program": "our DFT code", "charge": 1, "energy_eV": 0.94, "by_charge_with_fermi_level_at_valence_band_top_eV": {"+3": -0.3, "+1": -0.2}}, "rev-vdW-DF2": {"program": "VASP, shifted towards our DFT code", "charge": 1, "energy_eV": 0.9}, "agreement": {"on_the_sign": "they agree", "spread_eV": 0.08, "spread_as_percent_of_the_mean_size": 9}}, "explaining_quantities": {"about": "These are for the first supercell, and the charges that came out stable, except those whose energy is only an estimate. Each functional relaxes from the last one's structure, and stops once it's predicted to gain under 8 meV more (16 in r²SCAN, after its first step), so distances may be a few hundredths of an Å off its own minimum, or still the last one's. One k-point can split bonds that should be equal, by as much as 6% for a soft centre in a narrow gap, and so a splitting of that size doesn't show a real distortion. A guest's move off its site may be false too. Orbitals are Kohn–Sham ones at the supercell's one k-point, which misses the band edges, and count from that functional's own valence-band top with no correction for the cell's charge, so they aren't transition levels. The nearest atoms needn't all be bonded.", "host_band_edges_on_r²SCAN's_structure_with_the_mean_potentials_aligned": {"r²SCAN": {"valence_band_top_eV": 0.0, "conduction_band_bottom_eV": 1.58}, "HSE06": {"valence_band_top_eV": -0.42, "conduction_band_bottom_eV": 1.85}}, "host_static_permittivity_in_r²SCAN_principal_values": [33.6, 38.1, 57.0], "r²SCAN": {"moments_and_shares": "within VASP's atomic spheres", "by_charge": {"+3": {"nearest_atoms_Å": {"N": [2.11, 2.11, 2.21, 2.34]}, "largest_move_of_a_host_atom_Å": 0.23, "the_cell's_moment_μB": 0, "highest_filled_orbital": {"eV": -0.33, "percent_on_the_guest": 3}, "lowest_empty_orbital": {"eV": 0.23, "percent_on_the_guest": 26}}, "+1": {"nearest_atoms_Å": {"N": [2.44, 2.44, 2.44, 2.45, 2.61, 2.61, 2.83, 3.04, 3.05], "Ta": [2.94, 2.95]}, "largest_move_of_a_host_atom_Å": 0.07, "the_cell's_moment_μB": 0, "highest_filled_orbital": {"eV": -0.2, "percent_on_the_guest": 10}, "lowest_empty_orbital": {"eV": 2.07, "percent_on_the_guest": 0}}}}, "HSE06": {"moments_and_shares": "Hirshfeld's and Voronoi's, in our DFT code", "by_charge": {"+3": {"nearest_atoms_Å": {"N": [2.07, 2.07, 2.14, 2.27]}, "largest_move_of_a_host_atom_Å": 0.31, "the_cell's_moment_μB": 0, "highest_filled_orbital": {"eV": -0.34, "percent_on_the_guest": 1}, "lowest_empty_orbital": {"eV": 1.09, "percent_on_the_guest": 22}}, "+1": {"nearest_atoms_Å": {"N": [2.44, 2.44, 2.44, 2.45, 2.61, 2.62, 2.83, 3.05], "Ta": [2.93, 2.95]}, "largest_move_of_a_host_atom_Å": 0.07, "the_cell's_moment_μB": 0, "highest_filled_orbital": {"eV": -0.24, "percent_on_the_guest": 4}, "lowest_empty_orbital": {"eV": 2.79, "percent_on_the_guest": 0}}}}, "DD-RSH-CAM": {"moments_and_shares": "Hirshfeld's and Voronoi's, in our DFT code", "by_charge": {"+3": {"nearest_atoms_Å": {"N": [2.08, 2.09, 2.16, 2.29]}, "largest_move_of_a_host_atom_Å": 0.29, "the_cell's_moment_μB": 0, "highest_filled_orbital": {"eV": -0.35, "percent_on_the_guest": 1}, "lowest_empty_orbital": {"eV": 1.11, "percent_on_the_guest": 20}}, "+1": {"nearest_atoms_Å": {"N": [2.44, 2.45, 2.45, 2.45, 2.61, 2.62, 2.82], "Ta": [2.93, 2.94]}, "largest_move_of_a_host_atom_Å": 0.07, "the_cell's_moment_μB": 0, "highest_filled_orbital": {"eV": -0.25, "percent_on_the_guest": 2}, "lowest_empty_orbital": {"eV": 2.83, "percent_on_the_guest": 0}}}}}, "structure": {"host": {"relaxed_in": "r²SCAN", "relaxed_by": "our DFT code", "cell": {"a": 3.872, "b": 10.262, "c": 10.298}, "sites": [["Ta", "4c", 0, 0.1966, 0.25], ["Ta", "8f", 0, 0.1334, 0.56], ["N", "4c", 0, 0.763, 0.25], ["N", "8f", 0, 0.047, 0.1187], ["N", "8f", 0, 0.3079, 0.0741]], "starting_structure": "a measured one from the Crystallography Open Database"}, "defect_in_r²SCAN": {"supercell_vectors_Å": [[0.0, -10.262, 0.0], [0.0, 0.0, 10.298], [-9.681, -5.131, 0.0]], "the_16_nearest_atoms_from_the_guest_by_charge_Å": {"+3": [["N", -2.07, 0.15, 0.36], ["N", 2.08, 0.15, 0.36], ["N", 0.0, -2.07, 0.77], ["N", 0.0, 2.16, -0.9], ["Ta", 2.02, -1.74, 1.04], ["Ta", -2.03, -1.74, 1.04], ["Ta", 2.03, 1.75, -1.02], ["Ta", -2.04, 1.76, -1.02], ["N", 0.0, 1.67, 2.35], ["N", -1.94, 0.17, -2.3], ["N", 1.94, 0.17, -2.31], ["Ta", 1.97, 1.08, 2.3], ["Ta", -1.98, 1.08, 2.31], ["N", -1.94, -2.76, -0.94], ["N", 1.93, -2.77, -0.95], ["N", -1.93, 2.83, 0.82]], "+1": [["N", -1.94, 0.6, 1.35], ["N", -1.95, 0.59, -1.34], ["N", 1.95, 0.59, -1.34], ["N", 1.96, 0.59, 1.35], ["N", 0.0, -1.87, 1.82], ["N", 0.0, -1.87, -1.83], ["N", 0.0, 2.83, 0.0], ["Ta", 1.97, 2.18, 0.0], ["Ta", -1.98, 2.18, 0.0], ["N", -1.93, -2.35, 0.0], ["N", 1.93, -2.35, 0.0], ["Ta", -0.01, -3.06, 0.0], ["Ta", -1.95, -1.28, -1.98], ["Ta", -1.95, -1.28, 1.98], ["Ta", 1.96, -1.28, 1.98], ["Ta", 1.96, -1.28, -1.98]]}}}, "notes": {"on all the methods": ["Charges from +3 to −1 were calculated, in a supercell of 80 atoms whose images lie 10.3 Å apart. There, at one mean-value k-point, away from Γ, VASP relaxed 104 defect structures with PBEsol, and then, with r²SCAN, the best at each charge that the defect held. A relaxation stops, often at its first step in the second functional, once it is predicted to gain under 4 meV more in the first or 8 meV in the second (16 after its first step), and that gain is counted. One that runs out of steps may have up to 50 meV left. The size correction (after Kumagai and Oba) uses a static permittivity of 34 to 57 by axis. Of the structures in PBEsol, 72 began from random places, at charges of +3, +2 and +1, and two of these came to no usable end. An earlier best structure at each such charge was also relaxed further in PBEsol, towards a tolerance of 0.2 meV. Where PBEsol left other forms near the best there, the lowest few were relaxed in r²SCAN too. Last, two in PBEsol began from the best structure of a nearby charge. That stage, with its finds carried to nearby charges, lowered the first supercell's own state by 0.10 eV at +3. Since the first supercell's size can decide between close structures, one more of them, at a charge of +1, was relaxed in r²SCAN in a larger one too. No clearly lower state came of that.", "Only its likeliest places and some random ones were calculated, so a lower one may have been missed.", "A guest that takes a host atom's site, and leaves that atom between the others, can count as this defect too, but the search often misses such forms. The values aren't compared with those of the two as separate defects, which may cost less.", "Only the nearest neighbours are listed, so longer bonds may be left out.", "Every value leaves out spin–orbit coupling, which in r²SCAN hardly changes the host's gap.", "The host was relaxed with its symmetry kept. On a coarser k-mesh that both codes took, VASP's gap with the supercell's PAW files differs from our DFT code's in HSE06 by −0.074 eV (−3.2%), and in DD-RSH-CAM by −0.147 eV (−6.4%). The conduction-band bottom is set by our DFT code's gap, so depths below it from VASP's cells would change by as much against VASP's own.", "DD-RSH-CAM's share of exact exchange comes from the electronic permittivity in r²SCAN, and wasn't made self-consistent. Fitted to the screening in the random-phase approximation on r²SCAN's bands, its inverse range is 1.43 Å⁻¹.", "The search can still miss a lower structure. In 91 settled defects of a random sample, twelve further random starting structures at each charge that they held lowered the least energy at some Fermi level by over 0.1 eV in 11, in r²SCAN's first supercell. The median of those falls was 0.4 eV (17% of the gap), and the largest 1.9 eV. Counting unstable charges too, 27 of 424 states fell by over 0.1 eV. This record's search had one more round than was tested there, and how often that still misses a structure wasn't measured.", "At a charge of +3, the search's last stage replaced its earlier state, for a gain of under 0.5 eV. That earlier state could still be the lower in a larger supercell or a hybrid.", "To scale any error here, 0.1 eV is 4.4% of this crystal's gap in HSE06. The tests and other runs of ours that the methods' notes cite mostly used earlier builds of the programs."], "on r²SCAN": ["Aligned by the mean electrostatic potential, HSE06's valence-band top lies 0.42 eV below r²SCAN's, and its conduction-band bottom 0.26 eV above r²SCAN's, whose gap is 1.58 eV with the supercell's settings. Unless it is said below, a deep level stays put while those edges move, so its depth changes by that edge's shift.", "With r²SCAN, VASP also relaxed the states that are stable or nearly so in a larger supercell, of 160 atoms whose images lie 12.9 Å apart, and corrected them likewise. That changed their energies by −0.08 eV at +3, −0.07 eV at +2 and −0.01 eV at +1. The results include those changes, while the structures and the relaxation that follows a capture are the first cell's. Any other charge takes the change of the nearest one that was repeated. Counting from the valence-band top, the first cell alone gave (+3/+1) at 0.13 eV; (+1/0) not settled.", "The level (+3/+1) takes more than one electron at once (negative U), and there the charge +2 lies 0.17 eV higher. The level (+1/0) isn't settled: at a charge of 0, its electron might trap itself in so polar a crystal, and no distortion that would trap it was calculated. It isn't known whether the defect can turn negative.", "At a charge of +1, it has 7 N at 2.44 to 2.83 Å and 2 Ta at 2.95 Å. At a charge of +3, it has 4 N at 2.11 to 2.34 Å.", "At a charge of +3 the defect can capture an electron from the conduction-band bottom, which frees 1.94 eV. The atoms then move, by 2.5 amu^½ Å in mass-weighted distance, and give 0.42 eV to phonons, so the emission peaks at 1.52 eV. Of that relaxation, 0.12 eV is the correction for the cell's size, mostly for the ions' polarisation beyond it. The motion and its forces are only those within the cell. By the forces that set off that motion, the phonons' mean energy is 51 meV, and so the Huang–Rhys factor is 8.2. That makes the band 0.34 eV wide at half its height in the cold, and 0.39 eV at 300 K. The two states' parabolas cross 1.4 eV up, which is the classical barrier to capture without light. Any error in HSE06's gap passes into these energies. The two charges' structures weren't found in matching places and orientations, and copies that are alike in the crystal can differ in energy in this supercell at its one k-point. So the final state was relaxed again from its copy nearest the initial structure, and ended 0.06 eV lower. The forces lead towards that copy, so the relaxation and distance above are to it. This capture is at the level (+3/+2), 0.33 eV above the valence-band top and 1.94 eV below the conduction-band bottom. That isn't among the levels above, since the state at a charge of +2 misses being stable by 0.17 eV where it comes nearest. In that state, with one unpaired electron and 59% of the atoms' spin on one Ag and three N, it has 4 N at 2.16 to 2.53 Å. Stiff modes rule the phonons' mean energy, so the Huang–Rhys factor is a lower bound. This isn't the light of a transition within Ag's own d or f shells, which wasn't calculated. In our tests of an earlier version of this method in GaN, emission peaks were 0.15 to 0.9 eV too low, or 4 to 26% of its gap.", "Where Ag has a partly filled d or f shell, its levels are less sure, since r²SCAN misplaces such a shell. That near the valence-band top, and at so high a charge, (+3/+1) may not lie in the gap at all, given the error of the correction for the cell's size.", "These further numbers aren't settled. With a calculated band mass of 0.46 free-electron masses, a hydrogen-like model would bind the electron at a charge of 0 by under 0.01 eV.", "These numbers aren't settled, and are only for information. With the Fermi level at the valence-band top, the formation energy came out at 2.11 eV or less at a charge of 0. A bound isn't a run's energy, but that of the next charge with a weakly bound carrier added.", "With the Fermi level less than 0.16 eV above the valence-band top its energy is below zero, so it would form until it had pushed the Fermi level back.", "The level (+3/+1) lies inside r²SCAN's own valence band, and would leave the gap if it moved with that edge to HSE06's.", "The chemical potentials rest on energies at 0 K in r²SCAN, by our DFT code, of the elements, the host and any competing phases, each relaxed within its symmetry and searched for lower magnetic states in small cells. Those phases were picked from lists of known and predicted crystals by earlier calculations and learned potentials' estimates, so one may have been missed. Unmeasured cells that seem to be only the host with a little of the guest weren't counted."], "on HSE06": ["Our DFT code then relaxed the perfect cell and three of the defect's structures in HSE06, on the same lattice. The perfect cell's atoms moved by up to 0.01 Å, which gained 0.03 eV, and the defect's structures were given the same moves beforehand. The valence-band top and the gap of 2.27 eV are HSE06's by our DFT code for the crystal's own cell, whose atoms were relaxed likewise, but on a k-mesh and with its symmetry kept. That hardly changed the gap.", "At each structure's end our DFT code searched for a lower electronic state, with the net spin free. The atoms were held in that search, so it can miss a state that is lower only once they have moved. For the states that count it found none more than 0.03 eV lower.", "With r²SCAN, VASP also relaxed the states that are stable or nearly so in a larger supercell, of 160 atoms whose images lie 12.9 Å apart, and corrected them likewise. That changed their energies by −0.08 eV at +3, −0.07 eV at +2 and −0.01 eV at +1. HSE06 wasn't run in that cell, and its energies at those charges are given the same changes. Any other charge takes the change of the nearest one that was repeated.", "As the Fermi level rises through the gap, the defect's charge goes from +3 to +1, then 0. (+3/+1) lies 0.05 eV above the valence-band top and 2.22 eV below the conduction-band bottom. It takes more than one electron at once (negative U), and there the charge +2 lies 0.19 eV higher. (+1/0) isn't settled: at a charge of 0, its electron might trap itself in so polar a crystal, and no distortion that would trap it was calculated. It isn't known whether the defect can turn negative.", "Counting from the valence-band top, the study from r²SCAN's energies, in the same gap, has (+3/+1) at 0.17 eV; (+1/0) not settled.", "At a charge of +1, it has 7 N at 2.44 to 2.83 Å and 2 Ta at 2.94 Å. At a charge of +3, it has 4 N at 2.07 to 2.27 Å.", "The defect's own relaxation in HSE06 gained 0.06 eV at +3, 0.02 eV at +2 and 0.00 eV at +1.", "The following capture's numbers are only for information, and aren't settled, since one of its two states isn't counted as stable. At a charge of +3 the defect can capture an electron from the conduction-band bottom, which frees 2.03 eV. The atoms then move, by 2.7 amu^½ Å in mass-weighted distance, and give 0.62 eV to phonons, so the emission peaks at 1.42 eV. Of that relaxation, 0.13 eV is the correction for the cell's size, mostly for the ions' polarisation beyond it. The motion and its forces are only those within the cell. By the forces that set off that motion, the phonons' mean energy is 61 meV, and so the Huang–Rhys factor is 10. That makes the band 0.46 eV wide at half its height in the cold, and 0.50 eV at 300 K. The two states' parabolas cross 0.81 eV up, which is the classical barrier to capture without light. Any error in HSE06's gap passes into these energies. This capture is at the level (+3/+2), 0.24 eV above the valence-band top and 2.03 eV below the conduction-band bottom. That isn't among the levels above, since the state at a charge of +2 misses being stable by 0.19 eV where it comes nearest. In that state, with one unpaired electron and 73% of the atoms' spin on one Ag and four N, it has 4 N at 2.15 to 2.51 Å.", "Where Ag has a partly filled d or f shell, its levels are less sure, since its starting structures and spins come from semilocal functionals, and a hybrid too can misplace such a shell. That near the valence-band top, and at so high a charge, (+3/+1) may not lie in the gap at all, given the error of the correction for the cell's size."], "on DD-RSH-CAM": ["Our DFT code then relaxed the perfect cell and three of the defect's structures in DD-RSH-CAM, on the same lattice. The perfect cell's atoms moved by up to 0.01 Å, which gained 0.04 eV, and the defect's structures were given the same moves beforehand. The valence-band top and the gap of 2.31 eV are DD-RSH-CAM's by our DFT code for the crystal's own cell, whose atoms were relaxed likewise, but on a k-mesh and with its symmetry kept. That widened the gap by 0.01 eV. DD-RSH-CAM's share of exact exchange falls from 100% at short range to 11% at long range, which is the inverse of the crystal's electronic permittivity, and is half way between at 0.3 Å. Where a band edge is made of d levels whose shell isn't full, DD-RSH-CAM's gap can be far too wide: by 1 to 3 eV in the monoxides from MnO to NiO (Liu et al., 2020, J. Phys.: Condens. Matter 32, 015502). In our tests it is 0.7 eV too wide in TiO₂, whose shell is empty, and in LiCoO₂, whose cobalt has no moment, it is 6.5 eV where HSE06 gives 4.2.", "At each structure's end our DFT code searched for a lower electronic state, with the net spin free. The atoms were held in that search, so it can miss a state that is lower only once they have moved. For the states that count it found none more than 0.03 eV lower.", "With r²SCAN, VASP also relaxed the states that are stable or nearly so in a larger supercell, of 160 atoms whose images lie 12.9 Å apart, and corrected them likewise. That changed their energies by −0.08 eV at +3, −0.07 eV at +2 and −0.01 eV at +1. DD-RSH-CAM wasn't run in that cell, and its energies at those charges are given the same changes. Any other charge takes the change of the nearest one that was repeated.", "As the Fermi level rises through the gap, the defect's charge goes from +3 to +1, then 0. (+3/+1) lies 0.03 eV above the valence-band top and 2.28 eV below the conduction-band bottom. It takes more than one electron at once (negative U), and there the charge +2 lies 0.19 eV higher. (+1/0) isn't settled: at a charge of 0, its electron might trap itself in so polar a crystal, and no distortion that would trap it was calculated. It isn't known whether the defect can turn negative.", "Counting from the valence-band top, the study from r²SCAN's energies, in HSE06's gap of 2.3 eV, has (+3/+1) at 0.17 eV; (+1/0) not settled. That puts (+3/+1) 2.10 eV below HSE06's conduction-band bottom.", "At a charge of +1, it has 7 N at 2.44 to 2.82 Å and 2 Ta at 2.94 Å. At a charge of +3, it has 4 N at 2.08 to 2.29 Å.", "The defect's own relaxation in DD-RSH-CAM gained 0.04 eV at +3, 0.02 eV at +2 and 0.00 eV at +1.", "The following capture's numbers are only for information, and aren't settled, since one of its two states isn't counted as stable. At a charge of +3 the defect can capture an electron from the conduction-band bottom, which frees 2.09 eV. The atoms then move, by 2.7 amu^½ Å in mass-weighted distance, and give 0.55 eV to phonons, so the emission peaks at 1.54 eV. Of that relaxation, 0.12 eV is the correction for the cell's size, mostly for the ions' polarisation beyond it. The motion and its forces are only those within the cell. By the forces that set off that motion, the phonons' mean energy is 59 meV, and so the Huang–Rhys factor is 9.2. That makes the band 0.43 eV wide at half its height in the cold, and 0.47 eV at 300 K. The two states' parabolas cross 1.1 eV up, which is the classical barrier to capture without light. Any error in DD-RSH-CAM's gap passes into these energies. This capture is at the level (+3/+2), 0.22 eV above the valence-band top and 2.09 eV below the conduction-band bottom. That isn't among the levels above, since the state at a charge of +2 misses being stable by 0.19 eV where it comes nearest. In that state, with one unpaired electron and 72% of the atoms' spin on four N and one Ag, it has 4 N at 2.16 to 2.51 Å.", "Where Ag has a partly filled d or f shell, its levels are less sure, since its starting structures and spins come from semilocal functionals, and a hybrid too can misplace such a shell. That near the valence-band top, and at so high a charge, (+3/+1) may not lie in the gap at all, given the error of the correction for the cell's size."]}, "run_times": ["HSE06 single point, with a search for lower states, in our DFT code, 2 runs (80 to 81 atoms): 618 to 781 s each on 8 vCPUs (AMD EPYC, Intel Xeon).", "HSE06 relaxation, with a search for lower states, in our DFT code, 5 runs (80 to 81 atoms): 414 to 4,817 s each on 8 vCPUs (AMD EPYC, Intel Xeon).", "HSE06 band edges of the host in our DFT code (16 atoms): 33 s on 16 vCPUs (AMD EPYC).", "HSE06 relaxation of the host's own cell in our DFT code (16 atoms): 104 s on 8 vCPUs (AMD EPYC).", "HSE06 band edges of the host in our DFT code (16 atoms): 78 s on 8 vCPUs (AMD EPYC).", "DD-RSH-CAM single point, with a search for lower states, in our DFT code, 2 runs (80 to 81 atoms): 937 to 2,083 s each on 8 vCPUs (AMD EPYC, Intel Xeon).", "DD-RSH-CAM relaxation, with a search for lower states, in our DFT code, 5 runs (80 to 81 atoms): 778 to 9,094 s each on 8 vCPUs (AMD EPYC, Intel Xeon).", "DD-RSH-CAM band edges of the host in our DFT code (16 atoms): 43 s on 16 vCPUs (AMD EPYC).", "DD-RSH-CAM relaxation of the host's own cell in our DFT code (16 atoms): 138 s on 8 vCPUs (AMD EPYC).", "DD-RSH-CAM band edges of the host in our DFT code (16 atoms): 245 s on 8 vCPUs (Intel Xeon).", "HSE06 single point of a reference in our DFT code (1 atoms): 20 s on 8 vCPUs (AMD EPYC).", "r²SCAN single point, with a search for lower states, in our DFT code, 3 runs (80 to 81 atoms): 58 to 250 s each on 8 vCPUs (AMD EPYC, Intel Xeon).", "r²SCAN single point of a reference in our DFT code (1 atoms): 7 s on 8 vCPUs (AMD EPYC).", "G₀W₀ of the host in our DFT code (16 atoms): 69 s on 16 vCPUs (Intel Xeon).", "G₀W₀ of a doped supercell in our DFT code, 2 runs (81 atoms): 126 to 161 s each on 16 vCPUs (AMD EPYC)."]}